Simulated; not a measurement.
{"formula": "WN", "space_group": "P-6m2", "property": "dilute substitutional solute", "of": {"solute": "Y", "on_the_site_of": "W"}, "method": {"name": "r²SCAN supercell, relaxed in a fixed cell and corrected for its strain", "program": "dft", "known_error": "In pure non-magnetic metals, plain r²SCAN missed 22 measured heats of solution by 0.13 eV on average and up to 0.5, 32 changes of volume by 0.6 Å³ and up to 3.8, with transition metals' the worst, and 18 bindings with a vacancy by 0.07 eV and up to 0.2, and all three heats at saturation were 0.3 to 0.7 eV too high; no compound was checked."}, "notes": ["One atom of Y took the place of one of W in a supercell of 64 atoms that repeats every 9.5 Å, and the atoms were relaxed in the fixed cell.", "No site between the atoms was calculated. Each relaxation kept its starting symmetry, so a lower form with less would have been missed. Zero-point motion and the entropy of vibrations are left out.", "The values leave out spin–orbit coupling.", "The remaining notes are on the crystal's structure and ground state.", "A real form can lie above another if it is made at high pressure or temperature. DFT can also misrank two forms, as r²SCAN puts rutile above anatase, and hcp Co above bcc."], "caution": "Some of these results are doubtful; see the notes after them.", "values": {"replaces": "W", "heat_of_solution_from_its_element_eV": -3.12, "chemical_potential_of_the_replaced_atom_for_that_heat_from_its_element_eV": 0.0, "heat_of_solution_at_saturation_eV": 0.19, "change_of_volume_Å3_per_solute_atom": 6.7}, "structure": {"cell": {"a": 2.852, "c": 2.891}, "sites": [["W", "1a", 0, 0, 0], ["N", "1d", "1/3", "2/3", 0.5]], "relaxed_in": "r²SCAN", "starting_structure": "a calculated one from the Materials Project"}, "ground_state": {"method": "r²SCAN", "program": "dft", "energy_above_hull_meV_per_atom": 326, "magnetic_order": "none"}, "notes_on_the_results": {"notes": ["Its heat of solution on W is −3.12 eV, counted from hcp Y (space group P6_3/mmc, ferromagnetic in r²SCAN, unlike the real metal; the moments lower it by about 40 meV per atom), so dissolving it gives off heat. By these energies the host can't form from its gas at 1000 K and 1 bar, so that is in the growth that needs the least of it, with a chemical potential, counted from the element at 0 K, of 0.00 eV for W, in equilibrium with elemental W. At saturation the heat on W is 0.19 eV, with chemical potentials, counted from the elements at 0 K, of −3.31 eV for Y and 0.00 eV for W, in equilibrium with elemental W and solid YWN₃ from our own calculations. The higher that is, the less dissolves there. The other elements' sites weren't calculated, and may be cheaper. The host lies 313 meV per atom above its competing phases, which set the chemical potentials. Its own atoms' are on average that much higher, and one element's may be several times that, which would shift the heats.", "Relaxing moves the nearest atoms: 6 N by 0.10 Å outwards on average. By the cell's stress and the host's bulk modulus, each atom of Y would swell the crystal by 6.7 Å³, or 66% of a mean atom's volume. For the fixed cell's strain, 0.06 eV has been taken off its energy there. For so large a misfit, larger cells changed the heats by up to 0.2 eV in our tests. No moment was put on the solute.", "The remaining notes are on the crystal's structure and ground state.", "The crystal lies 326 meV per atom above another structure of this formula, one from OQMD in space group Pm-3m."]}, "run_times": {"this_property": ["Choice of a supercell: 3 s on 16 vCPUs (AMD EPYC).", "r²SCAN single point, 3 runs (2 atoms, 6,912 k-points): 20 to 26 s each on 4 vCPUs (AMD EPYC), summing to 67 s.", "r²SCAN single point, 2 runs (64 atoms): 44 s (3×3×3 k-mesh, spin-polarised) and 1.8 min (6×6×6 k-mesh) on 16 vCPUs (AMD EPYC).", "r²SCAN relaxation in a fixed cell, 2 runs (64 atoms, 3×3×3 k-mesh): 57 s (6 steps) and 66 s (9 steps) on 16 vCPUs (AMD EPYC).", "Together these used 78 vCPU-minutes.", "Its runs, timed or not, include those on the perfect crystal, but not any shared ones behind its elements' energies and its competing phases."]}}